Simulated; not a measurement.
{"formula": "C6H8CdI2N4", "space_group": "C2/c", "property": "surface energy and band edges", "of": {"face": "(1 0 0)", "termination": "H, with C at 1.01 Å beneath it as cut"}, "method": {"name": "r²SCAN+rVV10 on a slab, with HSE06 for the band edges that are marked so", "program": "dft", "known_error": "In our tests on ten faces, ionisation energies were on average 0.4 eV off in HSE06 and 0.8 in r²SCAN, and up to 1.1 and 1.7 too low (MgO), and seven faces' affinities 0.3 and 0.4 eV off on average, and up to 0.9 and 1.2; the surface energy is untested."}, "notes": ["Layers, chains or molecules can stay where the learned potential left them, with forces under the limit, so the outer atoms' moves are unsure.", "The cut isn't flat, but goes round some atoms.", "The cut breaks no bond between nearest neighbours.", "The slab is bare and stoichiometric. A learned potential (PET-OMat) chose its cut and starting positions, from which r²SCAN+rVV10 relaxed it, with its middle held. A reconstruction may have been missed.", "The values leave out spin–orbit coupling.", "The remaining notes are on the crystal's structure and ground state.", "The gap in r²SCAN+rVV10 is typically 20 to 30% too narrow, by our tests."], "values": {"surface_energy_J_per_m2": 0.11, "ionisation_energy_eV": 4.87, "electron_affinity_eV": 1.07, "ionisation_energy_hse06_eV": 5.19, "electron_affinity_hse06_eV": 0.76, "gap_at_face_eV": 3.8, "tensile_surface_stress_averaged_over_directions_N_per_m": 0.0, "outer_atoms_move_out_from_slab_middle_A": {"H": -0.01}}, "structure": {"cell": {"a": 18.394, "b": 4.194, "c": 14.692, "beta": 94.44}, "sites": [["Cd", "4e", 0, 0.0557, 0.25], ["C", "8f", 0.1711, 0.1839, 0.1931], ["C", "8f", 0.1759, 0.0485, 0.559], ["C", "8f", 0.2169, 0.1331, 0.1227], ["N", "8f", 0.1066, 0.0433, 0.1739], ["N", "8f", 0.1108, 0.0958, 0.5922], ["H", "8f", 0.0677, 0.2232, 0.5643], ["H", "8f", 0.181, 0.3159, 0.2559], ["H", "8f", 0.1872, 0.1455, 0.4937], ["H", "8f", 0.2278, 0.2851, 0.8811], ["I", "8f", 0.0621, 0.4514, 0.8792]], "relaxed_in": "r²SCAN+rVV10", "starting_structure": "a measured one from the Crystallography Open Database", "slab": {"atoms": 126, "thickness_A": 27.5, "surface_cell": {"a": 4.19, "b": 14.69, "gamma": 90.0}}}, "ground_state": {"method": "r²SCAN+rVV10", "program": "dft", "energy_above_hull_meV_per_atom": 221, "magnetic_order": "none"}, "run_times": {"this_property": ["The learned potential PET-OMat, first guess at the structure, which DFT may not use (42 atoms): 21 s on 4 vCPUs (AMD EPYC).", "The learned potential PET-OMat, screening and relaxations of candidate slabs, 4 runs: from 2.7 min (at most 128 atoms, 1 face) to 20 min (at most 128 atoms, 13 faces) on 16 vCPUs (AMD EPYC), summing to 38 min.", "r²SCAN+rVV10 relaxation in a fixed cell, 6 runs (cell with vacuum): from 35 s (42 atoms, 8 k-points, 6 steps) to 2.0 min (84 atoms, 8 k-points, 16 steps) on 16 vCPUs, summing to 7.3 min.", "r²SCAN+rVV10 single point, 12 runs: from 8 s (42 atoms, 30 k-points) to 74 s (126 atoms, 10 k-points, cell with vacuum) on 16 vCPUs, summing to 4.3 min.", "r²SCAN+rVV10 single point with band energies, 4 runs: from 6 s (42 atoms, 15 k-points, bands at 1 k-point) to 2.8 min (126 atoms, 10 k-points, bands at 21 k-points, cell with vacuum) on 16 vCPUs, summing to 7.0 min.", "r²SCAN+rVV10 single point with band energies (42 atoms, 10 k-points, bands at 1 k-point): 27 s on 4 vCPUs (Intel Xeon).", "HSE06 single point with band energies (42 atoms, 10 k-points, bands at 4 k-points): 28 s on 16 vCPUs (AMD EPYC).", "HSE06 single point, 3 runs (cell with vacuum): from 35 s (42 atoms, 6 k-points) to 4.1 min (84 atoms, 3 k-points) on 16 vCPUs, summing to 5.7 min.", "Together these used 17 vCPU-hours.", "These runs were for 3 cuts of its faces together."]}}